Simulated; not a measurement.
{"formula": "Ag4(SO4)Te", "space_group": "P2_13", "property": "surface energy and band edges", "of": {"face": "(1 1 1)", "terminations": ["3 Ag, with 3 O at 0.17 Å beneath it as cut", "O, with Ag at 0.71 Å beneath it as cut"]}, "method": {"name": "r²SCAN on a slab", "program": "dft"}, "notes": ["The slab's two sides differ, so its energy and stress are their means, and any pair of numbers is in the order of the terminations.", "The slab is bare and stoichiometric. A learned potential (PET-OMat) chose its cut and starting positions, from which r²SCAN relaxed it, with its middle held.", "The values leave out spin–orbit coupling.", "The remaining notes are on the crystal's structure and ground state.", "A crystal with this formula and space group has been made, but this one began from another, predicted structure, and needn't have the same arrangement of atoms.", "r²SCAN puts Cu's and Ag's filled d levels too high, so such a compound's gap is typically 0.8 to 1.5 eV too narrow, and can close."], "caution": "Some of these results are doubtful; see the notes after them.", "values": {"mean_surface_energy_J_per_m2": null, "ionisation_energy_eV": null, "electron_affinity_eV": null}, "structure": {"cell": {"a": 8.741}, "sites": [["Ag", "4a", 0.2593, 0.2593, 0.2593], ["Ag", "12b", 0.0418, 0.6524, 0.2756], ["Te", "4a", 0.5709, 0.5709, 0.5709], ["S", "4a", 0.8763, 0.8763, 0.8763], ["O", "4a", 0.9731, 0.9731, 0.9731], ["O", "12b", 0.0299, 0.2627, 0.7106]], "relaxed_in": "r²SCAN", "starting_structure": "a calculated one from the Open Quantum Materials Database", "slab": {"atoms": 160, "thickness_A": 20.2, "surface_cell": {"a": 12.36, "b": 12.36, "gamma": 60.0}}}, "ground_state": {"method": "r²SCAN", "program": "dft", "energy_above_hull_meV_per_atom": 0, "magnetic_order": "none"}, "notes_on_the_results": {"notes": ["More than 3.5 Å below the face, neighbouring atoms move 0.5 Å against each other as the slab relaxes, so it may no longer be a piece of this crystal. So its figures are unreliable, and none is given as a value.", "The cut breaks 9.1 Ag–O (2.39 to 2.70 Å) and 4.5 Ag–Te (2.78 to 2.83 Å) bonds per nm², besides 9.1 Ag–Ag (2.81 to 2.95 Å) contacts, for the two new faces together."], "on_the_method": {"known_error": "None applies, since it gives no value."}}, "run_times": {"this_property": ["The learned potential PET-OMat, first guess at the structure, which DFT may not use (40 atoms): 18 s on 4 vCPUs (AMD EPYC).", "The learned potential PET-OMat, screening and relaxations of candidate slabs, 4 runs: from 3.3 min (at most 128 atoms, 1 face) to 7.7 min (at most 128 atoms, 6 faces) on 16 vCPUs, summing to 21 min.", "r²SCAN relaxation in a fixed cell, 9 runs (4 k-points, cell with vacuum): from 42 s (80 atoms, 8 steps) to 2.7 min (120 atoms, 8 steps) on 16 vCPUs, summing to 15 min.", "r²SCAN single point, 15 runs: from 18 s (80 atoms, 4 k-points, cell with vacuum) to 15 min (160 atoms, 25 k-points, cell with vacuum) on 16 vCPUs, summing to 35 min.", "r²SCAN single point, 3 runs (40 atoms): from 14 s (3×3×3 k-mesh) to 29 s (20 k-points) on 4 vCPUs (AMD EPYC), summing to 69 s.", "r²SCAN single point with band energies, 4 runs (cell with vacuum): from 3.1 min to 6.8 min (both of those: 120 atoms, 9 k-points, bands at 16 k-points) on 16 vCPUs, summing to 21 min.", "r²SCAN single point with band energies (40 atoms, 3×3×3 k-mesh, bands at 1 k-point): 13 s on 4 vCPUs (AMD EPYC).", "HSE06 single point with band energies (40 atoms, 3×3×3 k-mesh, bands at 1 k-point): 34 s on 32 vCPUs (AMD EPYC).", "HSE06 single point (80 atoms, 4 k-points, cell with vacuum): 1.9 min on 16 vCPUs (AMD EPYC).", "Together these used 26 vCPU-hours.", "These runs were for 6 cuts of its faces together."]}}